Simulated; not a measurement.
{"material": "amorphous SiO₂/largely crystalline HfO₂ with an oxide layer of Te", "family": "dipole layers between amorphous silica and largely crystalline hafnia", "design": {"dopant": "Te", "codopant": null, "share": 50}, "added_cations_1e14_per_cm2": {"Te": 7.26}, "method": "Learned potentials made this structure. NEP89 quenched the two films, and PET-MAD relaxed them, and then, with every mass set to 25 u, melted the middle of the stack at 5000 K, held it at 3200 K for 4.5 ps, cooled it to 1400 K in 9 ps and then to 100 K, and relaxed it. r²SCAN at 500 eV (PAW, Γ point, dipole correction) then relaxed it for up to 12 steps, towards 0.12 eV/Å. Atoms tagged 0 stayed where the potentials put them, and those tagged 2 moved as one body. The undoped stacks' and crystalline oxides' values were calculated beforehand in the DFT code, with the same PAW files. A threshold shift is the vacuum step of a blank, which is the same stack with a layer of HfO₂, less this stack's.", "check_against_measurements": "This method missed its check: for six elements, differences between mean shifts were 0.32 V off, where 0.25 was allowed and predicting no change gives 0.44. That supports a large change's direction, and not its size. The other quantities are unchecked. No measured shift was compared for Te.", "limits": "There is no silicon channel, gate metal or fixed charge, and the layer was put at the interface by hand. The potentials have no explicit long-range electrostatics. PET-MAD's energies favour large dipoles more than r²SCAN's do, so it probably exaggerates differences between layers. The slab's free faces can set its gap. The melt's height is fixed by an assumed volume for each oxide, which the added thickness mostly repeats.", "note": "This is one small glass. Its step scatters from glass to glass by 0.6 to 1.2 V, depending on the layer, so only the mean of many is a prediction. A state's shares are as the DFT code divides it among the atoms, and another division would give other shares.", "zero_of_the_shifts": "The blank only adds HfO₂ to HfO₂, which should shift nothing, yet its vacuum step lies 0.26 ± 0.05 V from that of the stack with no layer, for an unknown cause. So the zero of these shifts is unsure by about that much, and those from the blank were mostly more negative than the measured ones.", "threshold_shift_of_all_cells_V": {"mean": -0.907, "standard_error": 0.072, "cells": 128, "mean_from_the_stack_with_no_layer": -0.642}, "r2SCAN": {"vacuum_step_hafnia_less_silica_eV": -0.405, "slab_gap_eV": 1.227, "highest_filled_state_shares": {"O": 0.93, "Si": 0.0, "Hf": 0.07, "Te": 0.01}, "lowest_empty_state_shares": {"O": 0.49, "Si": 0.02, "Hf": 0.0, "Te": 0.49}, "threshold_shift_V": -1.42, "largest_force_left_eV_per_angstrom": 0.591, "dopants": {"Te": {"effective_coordination_number": 3.11, "oxygen_bond_angstrom": 1.915, "share_of_its_oxygens_on_Si": 0.2, "share_of_its_oxygens_on_Hf": 0.64}}, "Si_O_Si_bridges": 45, "oxygens_on_one_Si": 6, "O_O_bonds": 0}, "structure_from_the_learned_potentials": {"cell_angstrom": [10.5, 10.5, 30.0], "elements": "O Si O O O O O O Si Si O O O Si O O O Si O O Si O O O Si Si O Si Si Si Si O O O O O O Si Si O Si O Si O O O O O Si Si O O O Si O O O Si O O Si O Si O O Si Si O O O O O Hf O O O Hf O O O O O O O O O Hf O Hf O O O O O O O Hf O O O O O Hf O Hf O O O Hf O Hf Hf Hf O O O Hf O Hf Hf O O O Hf Hf O Hf O Hf O O Hf O O O Hf O Hf Hf Hf O Hf O O O O O O O O O Te O O Te O O O O O O O Te Te Te Te Te Te", "tags": "110000110001111101010001101100011000100010010101110001001001010101101000212111222211222212122122111221111212222212121111211221222122111112122111111111111111111111111111", "positions_angstrom": [[0.184, 3.697, 12.478], [0.755, 1.151, 9.252], [7.84, 9.416, 5.684], [8.157, 5.403, 7.473], [1.144, 0.239, 5.931], [3.814, 4.537, 5.671], [4.949, 9.817, 10.406], [6.878, 0.892, 9.677], [5.002, 1.686, 6.206], [2.759, 5.348, 6.634], [5.724, 2.92, 5.46], [4.801, 1.337, 12.2], [5.107, 9.293, 13.061], [4.512, 10.255, 11.921], [5.156, 5.706, 10.092], [4.63, 4.096, 12.229], [7.448, 3.324, 8.982], [9.932, 6.611, 10.461], [1.737, 1.59, 8.053], [2.952, 10.044, 12.213], [8.158, 5.497, 5.846], [0.932, 2.723, 5.733], [3.029, 6.828, 6.052], [9.358, 5.268, 9.699], [8.047, 8.371, 11.759], [9.995, 9.21, 8.736], [7.34, 8.835, 10.325], [0.99, 2.544, 11.702], [6.322, 9.556, 6.25], [4.019, 7.942, 6.668], [8.679, 4.283, 8.524], [7.034, 5.061, 11.838], [0.884, 6.234, 11.1], [1.177, 5.092, 6.533], [6.14, 9.698, 7.868], [0.122, 8.522, 5.688], [8.184, 4.001, 16.382], [4.744, 5.787, 8.53], [5.435, 4.437, 5.915], [9.903, 0.354, 8.786], [5.466, 5.383, 11.681], [5.652, 0.36, 5.59], [0.051, 3.935, 6.31], [2.864, 6.519, 16.728], [9.838, 3.474, 7.705], [5.0, 2.784, 10.064], [8.956, 8.503, 7.724], [1.476, 0.037, 10.205], [1.43, 10.252, 11.795], [6.209, 2.258, 9.111], [4.578, 7.365, 8.105], [5.369, 8.294, 5.836], [9.338, 4.465, 5.357], [5.652, 7.824, 13.514], [8.583, 6.984, 5.446], [2.973, 9.179, 6.577], [0.382, 2.411, 10.191], [1.333, 9.26, 6.534], [5.412, 1.902, 7.751], [2.611, 2.699, 11.515], [9.041, 8.372, 6.102], [3.388, 1.966, 17.201], [1.845, 1.586, 6.433], [8.759, 9.723, 12.367], [5.596, 4.886, 7.477], [4.242, 2.708, 11.5], [6.333, 9.87, 9.51], [3.397, 1.702, 6.023], [0.755, 8.851, 12.277], [3.217, 5.222, 8.217], [0.969, 8.95, 8.091], [6.674, 5.241, 5.216], [6.455, 7.754, 24.357], [9.316, 9.551, 21.153], [10.411, 6.015, 24.731], [6.672, 8.038, 18.894], [6.711, 8.655, 16.565], [9.424, 2.472, 21.117], [2.353, 9.511, 24.778], [5.158, 9.502, 24.727], [2.671, 4.256, 22.954], [10.452, 4.267, 22.768], [3.946, 7.751, 19.169], [6.566, 2.682, 20.728], [2.354, 6.005, 24.772], [7.927, 0.757, 22.967], [6.453, 0.754, 24.354], [7.599, 9.507, 24.784], [0.048, 4.087, 20.629], [10.458, 0.758, 22.771], [6.491, 4.864, 18.556], [10.403, 2.518, 24.722], [2.677, 0.756, 22.963], [6.542, 6.072, 20.793], [5.208, 7.748, 22.769], [7.93, 7.761, 22.973], [2.786, 9.563, 19.401], [1.431, 2.54, 20.921], [2.644, 9.647, 17.238], [5.201, 4.253, 22.761], [2.347, 2.51, 24.773], [1.086, 3.646, 18.716], [5.608, 0.897, 20.639], [1.318, 9.4, 20.797], [2.813, 2.385, 19.366], [10.46, 7.772, 22.778], [4.062, 2.541, 21.1], [7.924, 4.262, 22.961], [3.792, 6.005, 23.244], [7.594, 2.507, 24.773], [9.042, 6.011, 23.257], [1.204, 4.259, 24.351], [10.072, 3.891, 17.405], [5.207, 0.75, 22.766], [4.0, 9.389, 21.124], [5.156, 5.998, 24.723], [5.403, 7.885, 20.66], [6.804, 0.61, 19.111], [0.127, 7.739, 20.633], [7.973, 6.218, 19.41], [5.152, 2.506, 24.72], [9.952, 1.917, 16.751], [0.208, 5.659, 16.804], [1.209, 7.761, 24.361], [1.204, 0.76, 24.356], [1.327, 7.807, 18.71], [3.793, 9.506, 23.25], [7.599, 6.004, 24.782], [9.037, 2.511, 23.248], [9.211, 7.803, 19.228], [10.409, 9.519, 24.742], [3.788, 2.507, 23.243], [4.041, 0.692, 19.357], [7.529, 6.65, 16.919], [6.577, 9.498, 21.063], [7.96, 9.625, 19.533], [8.092, 2.56, 12.291], [6.449, 4.255, 24.349], [0.214, 0.809, 20.693], [9.046, 9.511, 23.262], [2.678, 7.759, 22.966], [5.432, 4.204, 20.629], [1.544, 0.751, 19.099], [9.275, 6.013, 21.103], [7.132, 7.806, 12.927], [10.036, 8.141, 9.919], [3.978, 6.038, 21.035], [7.32, 9.684, 14.89], [9.171, 4.53, 19.034], [4.937, 6.61, 12.639], [5.314, 10.007, 16.918], [10.137, 0.094, 17.226], [0.762, 1.083, 12.464], [9.52, 0.504, 19.051], [2.884, 6.025, 19.348], [1.29, 5.937, 20.633], [8.397, 9.631, 17.296], [8.92, 6.992, 11.649], [3.928, 4.178, 19.176], [5.638, 7.635, 15.103], [10.064, 10.126, 15.058], [0.861, 6.616, 14.032], [8.613, 0.218, 14.037], [3.72, 0.366, 16.3], [1.748, 7.188, 12.575], [6.632, 4.995, 16.674], [8.666, 4.222, 12.641], [1.222, 7.287, 16.716]]}, "structure_after_r2SCAN": {"cell_angstrom": [10.5, 10.5, 30.0], "elements": "O Si O O O O O O Si Si O O O Si O O O Si O O Si O O O Si Si O Si Si Si Si O O O O O O Si Si O Si O Si O O O O O Si Si O O O Si O O O Si O O Si O Si O O Si Si O O O O O Hf O O O Hf O O O O O O O O O Hf O Hf O O O O O O O Hf O O O O O Hf O Hf O O O Hf O Hf Hf Hf O O O Hf O Hf Hf O O O Hf Hf O Hf O Hf O O Hf O O O Hf O Hf Hf Hf O Hf O O O O O O O O O Te O O Te O O O O O O O Te Te Te Te Te Te", "tags": "110000110001111101010001101100011000100010010101110001001001010101101000212111222211222212122122111221111212222212121111211221222122111112122111111111111111111111111111", "positions_angstrom": [[0.16, 3.802, 12.474], [0.73, 1.18, 9.259], [7.84, 9.416, 5.684], [8.157, 5.403, 7.473], [1.144, 0.239, 5.931], [3.814, 4.537, 5.671], [4.735, 9.979, 10.231], [6.831, 0.893, 9.704], [5.002, 1.686, 6.206], [2.759, 5.348, 6.634], [5.724, 2.92, 5.46], [4.673, 1.404, 12.13], [5.154, 9.351, 12.762], [4.378, 10.337, 11.789], [5.223, 5.688, 10.058], [4.483, 4.153, 12.181], [7.448, 3.324, 8.982], [9.873, 6.632, 10.448], [1.737, 1.59, 8.053], [2.871, 10.06, 12.249], [8.158, 5.497, 5.846], [0.932, 2.723, 5.733], [3.029, 6.828, 6.052], [9.398, 5.263, 9.666], [7.839, 8.322, 11.709], [9.995, 9.21, 8.736], [7.066, 8.76, 10.307], [0.909, 2.624, 11.67], [6.322, 9.556, 6.25], [4.019, 7.942, 6.668], [8.679, 4.283, 8.524], [6.904, 5.024, 12.03], [0.776, 6.342, 11.229], [1.177, 5.092, 6.533], [6.14, 9.698, 7.868], [0.122, 8.522, 5.688], [7.914, 4.274, 15.712], [4.744, 5.787, 8.53], [5.435, 4.437, 5.915], [9.903, 0.354, 8.786], [5.379, 5.41, 11.673], [5.652, 0.36, 5.59], [0.051, 3.935, 6.31], [2.142, 7.213, 15.558], [9.838, 3.474, 7.705], [4.979, 2.847, 10.029], [8.956, 8.503, 7.724], [1.431, 0.079, 10.238], [1.352, 10.31, 11.836], [6.196, 2.272, 9.119], [4.578, 7.365, 8.105], [5.369, 8.294, 5.836], [9.338, 4.465, 5.357], [5.488, 7.884, 13.362], [8.583, 6.984, 5.446], [2.973, 9.179, 6.577], [0.29, 2.445, 10.165], [1.333, 9.26, 6.534], [5.412, 1.902, 7.751], [2.521, 2.761, 11.384], [9.041, 8.372, 6.102], [2.946, 2.187, 16.768], [1.845, 1.586, 6.433], [8.544, 9.71, 12.196], [5.596, 4.886, 7.477], [4.142, 2.774, 11.424], [6.204, 9.899, 9.493], [3.397, 1.702, 6.023], [0.625, 8.955, 12.352], [3.217, 5.222, 8.217], [0.969, 8.95, 8.091], [6.674, 5.241, 5.216], [6.02, 7.88, 23.905], [8.922, 9.676, 20.712], [9.976, 6.142, 24.278], [6.229, 8.232, 18.431], [6.312, 8.87, 16.32], [8.993, 2.613, 20.668], [1.918, 9.638, 24.326], [4.723, 9.629, 24.275], [2.237, 4.382, 22.502], [10.017, 4.394, 22.315], [3.521, 7.878, 18.692], [6.134, 2.818, 20.272], [1.919, 6.132, 24.319], [7.492, 0.884, 22.514], [6.018, 0.881, 23.902], [7.164, 9.634, 24.331], [-0.388, 4.212, 20.186], [10.023, 0.885, 22.318], [6.137, 4.973, 17.937], [9.968, 2.645, 24.269], [2.242, 0.883, 22.51], [6.097, 6.19, 20.257], [4.773, 7.875, 22.316], [7.495, 7.888, 22.52], [2.356, 9.687, 18.913], [1.014, 2.68, 20.49], [2.235, 9.895, 16.773], [4.766, 4.38, 22.309], [1.912, 2.637, 24.32], [0.661, 3.723, 18.278], [5.154, 1.018, 20.194], [0.911, 9.534, 20.347], [2.392, 2.512, 18.906], [10.025, 7.899, 22.326], [3.64, 2.663, 20.644], [7.489, 4.389, 22.508], [3.357, 6.132, 22.792], [7.16, 2.634, 24.32], [8.607, 6.138, 22.804], [0.769, 4.386, 23.898], [9.68, 4.025, 16.97], [4.772, 0.876, 22.314], [3.587, 9.529, 20.647], [4.722, 6.125, 24.27], [4.968, 8.028, 20.21], [6.358, 0.733, 18.683], [-0.287, 7.889, 20.177], [7.565, 6.329, 18.921], [4.718, 2.633, 24.267], [9.504, 2.065, 16.295], [-0.076, 5.773, 16.486], [0.775, 7.888, 23.908], [0.769, 0.886, 23.903], [0.916, 8.002, 18.227], [3.358, 9.633, 22.797], [7.164, 6.131, 24.329], [8.602, 2.638, 22.795], [8.781, 7.939, 18.79], [9.974, 9.646, 24.289], [3.353, 2.634, 22.79], [3.609, 0.825, 18.884], [7.28, 6.849, 16.545], [6.17, 9.615, 20.647], [7.559, 9.798, 19.14], [8.166, 2.662, 12.224], [6.015, 4.382, 23.897], [-0.179, 0.959, 20.277], [8.611, 9.638, 22.809], [2.243, 7.885, 22.513], [5.0, 4.319, 20.213], [1.108, 0.891, 18.652], [8.876, 6.124, 20.628], [7.03, 7.719, 12.95], [10.013, 8.171, 9.934], [3.53, 6.196, 20.545], [6.984, 9.788, 14.594], [8.745, 4.652, 18.56], [4.772, 6.695, 12.478], [4.912, 10.276, 16.483], [9.756, 0.29, 16.887], [0.726, 1.179, 12.463], [9.078, 0.735, 18.67], [2.476, 6.15, 18.861], [0.914, 6.072, 20.094], [8.028, 9.827, 16.957], [8.686, 6.948, 11.48], [3.474, 4.345, 18.767], [5.264, 7.737, 14.935], [9.721, 10.25, 14.775], [-0.172, 6.808, 13.894], [8.266, 0.317, 13.771], [3.319, 0.596, 15.866], [1.302, 7.207, 12.905], [6.359, 5.261, 16.098], [8.626, 4.304, 12.755], [0.487, 7.581, 16.24]]}, "run_times": ["melt and quench of 2 cells with the learned potential PET-MAD, 64 runs (168 atoms): 2,813 to 6,024 s each on 4 vCPUs (AMD EPYC, Intel Xeon).", "r²SCAN relaxation, 128 runs (168 atoms): 122 to 810 s each on 16 vCPUs (AMD EPYC, Intel Xeon).", "HSE06 single point, 4 runs (168 atoms): 427 to 714 s each on 16 vCPUs (AMD EPYC, Intel Xeon)."]}